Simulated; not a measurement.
{"formula": "Ba2TmSbO6", "space_group": "Fm-3m", "property": "refractive index and optical absorption", "method": {"name": "r²SCAN by independent particles, moved to HSE06's gap, without excitons, local fields, phonons or spin–orbit coupling", "program": "our DFT code", "known_error": "We have no test with 4f electrons held in the core, and in our tests on 54 other crystals with direct gaps over 1.2 eV, it missed the refractive index measured below the gap by 3% on average."}, "notes": ["If p, d or f levels of Sb form a band edge, spin–orbit coupling mixes them, which can brighten a weak or forbidden transition, though not one that parity forbids. The 4f electrons of Tm are held in the core, so every transition from or to them is missing, and the real crystal can absorb light below these onsets.", "The remaining notes are on the crystal's structure and ground state.", "Tm is calculated as trivalent, with its 4f electrons held in the core, so their moment and levels are left out. Its PAW file is pslibrary's, regenerated with an added f projector that was set by agreement with VASP.", "Tm's empty 4f level may really lie below the conduction band, and narrow the gap.", "The gap in r²SCAN is usually too narrow, unless a real 4f level lies inside it.", "The ground state's values with spin–orbit coupling are our DFT code's without it, plus the changes that VASP finds in r²SCAN, since our DFT code can't add it with our PAW files that hold 4f electrons in the core."], "structure": {"cell": {"a": 8.371}, "sites": [["Ba", "8c", 0.25, 0.25, 0.25], ["Tm", "4a", 0, 0, 0], ["Sb", "4b", 0.5, 0.5, 0.5], ["O", "24e", 0.2619, 0, 0]], "relaxed_in": "r²SCAN", "starting_structure": "a calculated one from the Open Quantum Materials Database"}, "values": {"refractive_index_at_long_wavelengths": 1.93, "electronic_permittivity": 3.73, "refractive_index_at_589_nm": 1.96, "abbe_number": 48, "onset_of_direct_absorption_at_1_per_μm_eV": 6.04, "onset_above_band_gap_eV": 0.51, "onset_of_direct_absorption_at_10_per_μm_eV": 6.74, "direct_absorption_at_589_nm_per_μm": 0, "efficiency_of_an_ideal_solar_cell_0.5_μm_thick_by_direct_absorption_percent": 0.0}, "ground_state": {"method": "r²SCAN", "program": "our DFT code", "energy_above_hull_meV_per_atom": 0, "magnetic_order_without_4f_moments": "none"}, "notes_on_the_results": {"notes": ["Every transition is moved up by 0.99 eV, which makes the least direct gap 5.53 eV, as in HSE06. That is also its band gap.", "The transition across r²SCAN's least direct gap, at Γ, is forbidden or nearly so: its Kane energy 2|p|²/m is under 0.01 eV. The first transition at that point whose mean Kane energy is 1 eV or more lies 0.51 eV higher.", "Direct absorption that is under 1 per μm, but can still matter in a thick piece, begins at the least direct gap of 5.53 eV.", "Up to 13 eV, the mean ε₂, smoothed by 0.1 eV, has peaks of 5.4 at 8.1 eV, 5.4 at 8.9 eV and 5.0 at 10.1 eV.", "The onsets share the error of HSE06's gap. In our tests on crystals other than halides to which it gave 4 to 6 eV, HSE06 missed 14 measured band gaps by 0.4 eV on average, nearly always too narrow, and 28 edges of absorption by as much, either way."]}, "run_times": {"this_property": ["Our DFT code, HSE06 single point with band energies (10 atoms, 4×4×4 k-mesh, bands at 1 k-point): 18 s on 16 vCPUs (Intel Xeon).", "Our DFT code, r²SCAN single point with independent-particle optics (10 atoms, 5×5×5 k-mesh, 88 bands, k·p interpolation between the k-points): 22 s on 4 vCPUs (Intel Xeon).", "Our DFT code, r²SCAN single point with independent-particle optics (10 atoms, 5×5×5 k-mesh, 1 k-point for the optics, 35 empty bands): 7 s on 4 vCPUs (Intel Xeon).", "Together these used 6.7 vCPU-minutes."]}}